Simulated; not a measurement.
{"formula": "LiMgVO4", "space_group": "Cmcm", "property": "relaxed structure and ground state", "method": {"name": "LDA", "program": "dft", "in_general": "The crystal is relaxed with density functional theory in a plane-wave PAW code, using LDA, the local density approximation, with spin. DFT starts from a learned potential's guess (PET-MAD or PET-OMat) where that lies near the starting structure, and from the starting structure too where the guess goes far. A few collinear magnetic orders are tried wherever a moment survives, and the relaxation keeps the starting symmetry unless such an order lowers it. All this is at 0 K, for perfectly ordered crystals, without zero-point energy, spin–orbit coupling, a Hubbard U or long-range dispersion forces.", "caveats": ["Its PAW files were made for PBE, and in tests two programs' LDA formation energies typically differed by 0.01 eV per atom, and by 0.02 in oxides."]}, "values": {"volume_Å3_per_atom": 10.26, "density_g_per_cm3": 3.38, "formation_energy_eV_per_atom": -2.799, "band_gap_eV": 3.37, "least_direct_gap_eV": 3.58, "magnetic_order": "none"}, "structure": {"cell": {"a": 5.542, "b": 8.459, "c": 6.126}, "sites": [["Li", "4c", 0, 0.3389, 0.25], ["Mg", "4a", 0, 0, 0], ["V", "4c", 0, 0.6451, 0.25], ["O", "8f", 0, 0.241, 0.5273], ["O", "8g", 0.2456, 0.518, 0.25]], "relaxed_in": "LDA", "starting_structure": "a measured one from the Crystallography Open Database", "before_relaxation": {"space_group": "Cmcm", "cell": {"a": 5.628, "b": 8.612, "c": 6.238}, "sites": [["Li", "4c", 0, 0.3359, 0.25], ["Mg", "4a", 0, 0, 0], ["V", "4c", 0, 0.649, 0.25], ["O", "8f", 0, 0.2416, 0.5314], ["O", "8g", 0.2474, 0.5191, 0.25]]}}, "measured": ["Measured at 293 K: a = 5.628 Å, b = 8.612 Å and c = 6.238 Å (European Journal of Solid State and Inorganic Chemistry 25, 609, 1988; COD 4030193). The relaxed volume is 5.0% smaller. In the measured cell, the relaxed fractional coordinates put every atom within 0.04 Å of its measured place."], "notes_on_the_results": {"notes": ["Relaxed LiMgVO₄: space group Cmcm, 14 atoms in the primitive cell, 10.26 Å³ per atom, 3.38 g/cm³", "Neighbours: Li has 4 O (2 at 1.89 and 2 at 2.04 Å) [LiO₄, with angles of 84, 109 and 128°]. Mg has 6 O (2 at 2.05 and 4 at 2.09 Å) [MgO₆ octahedron, angles 85 to 95°]. V has 4 O (2 at 1.67 and 2 at 1.73 Å) [VO₄ tetrahedron, angles 103 to 111°]. O1 has 1 V at 1.67 Å, 1 Li at 1.89 Å and 1 Mg at 2.05 Å. O2 has 1 V at 1.73 Å, 1 Li at 2.04 Å and 2 Mg at 2.09 Å. The shortest Li–V distance is 2.59 Å, Mg–Mg 3.06 Å, Li–Mg 3.25 Å, Mg–V 3.37 Å and V–V 3.92 Å.", "Formation energy: −2.799 eV per atom, from bcc Li (space group Im-3m), hcp Mg (space group P6_3/mmc), bcc V (space group Im-3m) and O₂ molecules.", "Magnetism: no moments survive from a start with parallel spins.", "Band gap (LDA): 3.37 eV, indirect, from the zone-boundary point k = (0, 1, 0) to Γ. The least direct gap is 3.58 eV, at a point near k = (0, 0.75, 0). Here k is in the reciprocal axes of the conventional cell."]}, "run_times": {"this_calculation": ["LDA single point, 2 runs (14 atoms): 5 s (60 k-points, spin-polarised) and 9 s (288 k-points) on 4 vCPUs (AMD EPYC).", "LDA relaxation (14 atoms, 60 k-points, 6 steps): 6 s on 4 vCPUs (AMD EPYC).", "LDA single point with band energies, 2 runs (14 atoms, 60 k-points): 4 s (bands at 16 k-points) and 7 s (bands at 76 k-points) on 4 vCPUs (AMD EPYC).", "Together these used 2.1 vCPU-minutes."]}}